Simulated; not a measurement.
{"formula": "ScGa2Al3", "space_group": "C2/c", "property": "orbital make-up of the electronic states", "method": {"name": "r²SCAN, with Löwdin's projections of the states", "program": "our DFT code", "known_error": "In our tests on 61 crystals, our DFT code and VASP agreed within 0.05 eV on a centre and 1 point on a share nine times in ten, but another choice of orbitals often changes a share by 10 to 60% of itself, and typically moves a centre by 0.1 eV, or by 0.3 for an early metal's d and 0.7 for a metal's p."}, "notes": ["Our DFT code projects the states on free atoms' orbitals, made orthogonal by Löwdin's method, and our own script averages over energy, so counts and shares are approximate.", "A shell's centre is the mean energy of the middle 80% of its filled states, over all its element's atoms, and its marks are the means around their 10% and 90% points. Its count includes its share of the bonds, so a formally empty shell has one too.", "Energies are from the Fermi level, and states are counted down to −17 eV. A shell may have gaps between its marks, so its centre is a mean and needn't be a level. Weight in a distant band can pull a mark far out, and the centre too.", "Densities of states are of both spins, and are converged to about 5%, except beside narrow peaks and in dips. Those at the Fermi level are averaged over about 0.1 eV, so beside a steep edge they take in its tail.", "The rest of the states lies in shells that aren't named, such as most elements' outer s, or in no orbital, as between the atoms. Most metals' empty p shells aren't projected on, so their neighbours' counts and shares take in part of that weight.", "The d shell of Sc is wide enough to take in part of the neighbours' states, so its weight in the filled states and at the Fermi level can be too high."], "structure": {"cell": {"a": 5.689, "b": 9.18, "c": 7.792, "beta": 90.55}, "sites": [["Sc", "4e", 0, 0.1175, 0.25], ["Ga", "8f", 0.2473, 0.3728, 0.4185], ["Al", "4e", 0, 0.6164, 0.25], ["Al", "8f", 0.2395, 0.3726, 0.0854]], "relaxed_in": "r²SCAN", "starting_structure": "a calculated one from the Alexandria database"}, "values": {"filled_shells": {"Sc 3d": {"electrons_per_atom": 2.1, "centre_eV": -2.03, "lower_mark_eV": -5.8, "upper_mark_eV": -0.3}, "Ga 4s": {"electrons_per_atom": 1.1, "centre_eV": -6.54, "lower_mark_eV": -10.1, "upper_mark_eV": -1.8}, "Ga 4p": {"electrons_per_atom": 2.2, "centre_eV": -3.82, "lower_mark_eV": -8.2, "upper_mark_eV": -0.8}, "Al 3p": {"electrons_per_atom": 2.0, "centre_eV": -4.15, "lower_mark_eV": -8.9, "upper_mark_eV": -0.9}}, "states_at_the_fermi_level_per_eV_per_atom": 0.38, "mean_states_per_eV_per_atom_in_ranges_from_the_fermi_level": {"−1.5 to 0 eV": 0.39, "−0.3 to 0 eV": 0.38, "0 to 0.3 eV": 0.37, "0 to 1.5 eV": 0.42}, "shares_at_the_fermi_level_percent": {"Al 3p": 28, "Sc 3d": 28, "Ga 4p": 24, "Ga 4s": 6, "the rest": 14}, "states_at_the_fermi_level_per_eV_per_atom_of_its_element": {"Sc 3d": 0.63, "Ga 4s": 0.067, "Ga 4p": 0.27, "Al 3p": 0.21}}, "ground_state": {"method": "r²SCAN", "program": "our DFT code", "energy_above_hull_meV_per_atom": 71, "magnetic_order": "none"}, "notes_on_the_results": {"notes": ["Within 1.5 eV of the Fermi level the density of states, per eV and atom and averaged over about 0.1 eV, is highest (0.61) at the upper end of that range. Within 1.5 eV of the Fermi level it is lowest (0.32) at +0.35 eV."]}, "run_times": {"this_property": ["Our DFT code, r²SCAN single point with density of states (12 atoms, 320 k-points, 1,764-point k-mesh for the density of states): 34 s on 16 vCPUs (AMD EPYC)."]}}